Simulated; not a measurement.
{"formula": "Rb2TcI4Br2", "space_group": "C2/m", "property": "Bader charges", "method": {"name": "r²SCAN+rVV10, with Bader's analysis of the density", "program": "our DFT code", "known_error": "In our tests on over 100 crystals, our DFT code's and VASP's mean charges of an element differed by 0.01 e in the median, and by about 0.3 e at most, in perchlorates, where our DFT code's match a calculation with all the electrons."}, "notes": ["A Bader charge is not an oxidation state: in a salt it's usually smaller, and in an alloy it also counts how the atoms share the space.", "Our own script averages the atoms' charges, and gives any maximum of the density on a bond between two like atoms of a non-metal or metalloid to those atoms.", "The values leave out spin–orbit coupling.", "The remaining notes are on the crystal's structure and ground state.", "Without a U, the gap in r²SCAN+rVV10 of a compound with moments on an open d shell can be several times too narrow.", "r²SCAN+rVV10 can choose the wrong magnetic order, or give one to a crystal that really has none."], "values": {"mean_charges_e": {"Rb": 0.85, "Tc": 1.17, "I": -0.45, "Br": -0.54}, "mean_basin_volumes_Å3": {"Rb": 29.0, "Tc": 15.2, "I": 46.1, "Br": 36.4}}, "structure": {"cell": {"a": 10.383, "b": 11.42, "c": 7.629, "beta": 133.05}, "sites": [["Rb", "4h", 0, 0.2273, 0.5], ["Tc", "2a", 0, 0, 0], ["I", "4g", 0, 0.2408, 0], ["I", "4i", 0.2822, 0, 0.4872], ["Br", "4i", 0.2077, 0, 0.9355]], "relaxed_in": "r²SCAN+rVV10", "starting_structure": "a calculated one from the Alexandria database"}, "ground_state": {"method": "r²SCAN+rVV10", "program": "our DFT code", "energy_above_hull_meV_per_atom": 2, "magnetic_order": "antiferromagnetic"}, "run_times": {"this_property": ["Our DFT code, r²SCAN+rVV10 single point with Bader charges (18 atoms, 64 k-points, spin-polarised): 32 s on 16 vCPUs (AMD EPYC)."]}}